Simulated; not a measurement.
{"material": "amorphous SiO₂/largely crystalline HfO₂ with an oxide layer of 75% Ce and 25% Gd", "family": "dipole layers between amorphous silica and largely crystalline hafnia", "design": {"dopant": "Ce", "codopant": "Gd", "share": 25}, "added_cations_1e14_per_cm2": {"Ce": 5.44, "Gd": 1.81}, "method": "Learned potentials made this structure. NEP89 quenched the two films, and PET-MAD relaxed them, and then, with every mass set to 25 u, melted the middle of the stack at 5000 K, held it at 3200 K for 4.5 ps, cooled it to 1400 K in 9 ps and then to 100 K, and relaxed it. r²SCAN in VASP at 420 eV (PAW, Γ point, dipole correction) then relaxed it for up to 12 steps, towards 0.12 eV/Å. Atoms tagged 0 stayed where the potentials put them, and those tagged 2 moved as one body. A threshold shift is the vacuum step of a blank, which is the same stack with a layer of HfO₂, less this stack's. The learned potential is poor for open 4f shells, so it melted Y in place of Gd, and only the DFT relaxation tells the two apart. There Gd is trivalent, with its 4f electrons held in the core, so their levels are left out of the gap. Our DFT code has no PAW file of Eu, Gd or Yb with 4f in the core, so VASP calculated these cells. The undoped ones are our DFT code's.", "check_against_measurements": "This method missed its check: for six elements, differences between mean shifts were 0.32 V off, where 0.25 was allowed and predicting no change gives 0.44. That supports a large change's direction, and not its size. The other quantities are unchecked. No measured shift was compared for Ce. Measured with Gd alone, in other stacks: about −0.35 V from a cap of unknown dose, though +0.11 V without the gate's silicon overlayer (Caraveo-Frescas et al., Applied Physics Letters, 2012).", "limits": "There is no silicon channel, gate metal or fixed charge, and the layer was put at the interface by hand. The potentials have no explicit long-range electrostatics. PET-MAD's energies favour large dipoles more than r²SCAN's do, so it probably exaggerates differences between layers. The slab's free faces can set its gap. The melt's height is fixed by an assumed volume for each oxide, which the added thickness mostly repeats.", "note": "This is one small glass. Its step scatters from glass to glass by 0.6 to 1.2 V, depending on the layer, so only the mean of many is a prediction. A state's shares are of its weight inside VASP's PAW spheres, and another division would give other shares.", "zero_of_the_shifts": "The blank only adds HfO₂ to HfO₂, which should shift nothing, yet its vacuum step lies 0.26 ± 0.05 V from that of the stack with no layer, for an unknown cause. So the zero of these shifts is unsure by about that much, and those from the blank were mostly more negative than the measured ones.", "threshold_shift_of_all_cells_V": {"mean": -0.508, "standard_error": 0.065, "cells": 121, "mean_from_the_stack_with_no_layer": -0.233}, "r2SCAN": {"vacuum_step_hafnia_less_silica_eV": -0.318, "slab_gap_eV": 0.711, "highest_filled_state_shares": {"O": 0.95, "Si": 0.0, "Hf": 0.05, "Ce": 0.0, "Gd": 0.0}, "lowest_empty_state_shares": {"O": 0.01, "Si": 0.0, "Hf": 0.0, "Ce": 0.99, "Gd": 0.0}, "threshold_shift_V": -1.099, "largest_force_left_eV_per_angstrom": 0.216, "dopants": {"Ce": {"effective_coordination_number": 4.34, "oxygen_bond_angstrom": 2.194, "share_of_its_oxygens_on_Si": 0.62, "share_of_its_oxygens_on_Hf": 0.21}, "Gd": {"effective_coordination_number": 5.17, "oxygen_bond_angstrom": 2.278, "share_of_its_oxygens_on_Si": 0.58, "share_of_its_oxygens_on_Hf": 0.25}}, "Si_O_Si_bridges": 39, "oxygens_on_one_Si": 18, "O_O_bonds": 0}, "structure_from_the_learned_potentials": {"cell_angstrom": [10.5, 10.5, 30.0], "elements": "O O O O O O Si O O O O O Si Si O O Si O O Si O O Si Si O O O Si O Si Si O O O O O Si O O O Si O O Si Si Si O Si Si Si Si Si O O Si Si O O O O O Si O O Si O O O O O O O Hf O Hf Hf O Hf Hf Hf O Hf O O O O O O O Hf Hf O Hf Hf O O O O Hf O O O Hf O O O O Hf O O O O O Hf O O O Hf Hf Hf O Hf O O O Hf Hf O O O O O O O O O O Hf Hf O O O Hf O Ce O O O Gd O O O Ce Ce O O Ce Ce O O O O O O Ce O Gd", "tags": "11011101000011110100001111110101011001101010001011111001111110011000000121112121222212212121211121221121211211122111211112222122112212222121112211111111111111111111111", "positions_angstrom": [[8.656, 4.331, 11.33], [0.62, 5.962, 12.085], [5.738, 10.232, 6.532], [1.847, 7.014, 14.721], [0.594, 4.638, 15.082], [4.478, 1.77, 10.674], [6.43, 6.566, 7.761], [9.112, 7.694, 11.254], [1.25, 0.537, 7.646], [0.655, 1.933, 5.525], [3.642, 8.702, 6.971], [6.142, 5.999, 9.282], [4.505, 3.944, 14.502], [5.224, 6.915, 10.255], [10.06, 1.313, 9.323], [7.482, 0.454, 13.825], [0.728, 7.141, 8.162], [2.223, 1.971, 9.656], [9.621, 7.134, 5.615], [8.644, 1.46, 8.5], [10.139, 5.967, 7.919], [3.02, 0.403, 5.853], [1.839, 5.55, 15.534], [0.375, 0.51, 13.878], [8.794, 1.937, 11.913], [0.112, 2.061, 14.214], [7.804, 10.044, 11.266], [8.748, 6.128, 15.662], [0.461, 9.756, 5.42], [5.744, 6.321, 15.507], [0.999, 1.764, 8.682], [4.512, 6.172, 11.488], [2.16, 6.698, 7.509], [0.824, 7.288, 9.761], [6.444, 2.875, 11.766], [4.944, 6.432, 7.046], [1.363, 0.512, 6.029], [7.78, 2.472, 9.464], [9.751, 10.277, 12.931], [7.773, 0.113, 8.274], [3.444, 0.905, 9.821], [8.379, 9.39, 6.103], [7.384, 8.323, 13.188], [7.14, 9.61, 7.16], [4.124, 10.233, 6.91], [3.674, 7.267, 7.682], [4.247, 3.396, 12.985], [10.28, 2.947, 6.51], [0.206, 7.312, 11.26], [8.344, 0.482, 12.485], [2.307, 9.636, 12.069], [7.866, 2.97, 11.01], [0.205, 9.991, 15.152], [0.056, 8.493, 7.566], [9.87, 8.713, 6.114], [5.02, 2.204, 12.143], [1.774, 0.313, 13.049], [1.192, 8.44, 11.979], [5.204, 5.95, 16.966], [3.573, 8.852, 12.716], [8.656, 2.021, 16.66], [9.252, 5.818, 6.563], [8.962, 2.128, 7.048], [6.314, 7.997, 10.808], [7.669, 8.435, 11.607], [9.746, 4.379, 5.919], [3.961, 7.389, 9.277], [6.796, 8.162, 7.824], [7.65, 5.815, 6.968], [4.055, 0.388, 8.404], [0.745, 3.134, 7.826], [2.782, 10.161, 10.622], [5.218, 6.681, 23.05], [7.057, 6.851, 18.942], [5.274, 0.368, 19.274], [8.743, 5.64, 18.993], [5.218, 2.797, 24.523], [6.993, 8.244, 20.433], [3.468, 4.093, 24.153], [1.667, 0.364, 19.333], [1.718, 2.797, 24.526], [6.97, 9.344, 24.151], [10.468, 0.314, 22.765], [6.968, 2.843, 22.569], [6.509, 9.432, 15.733], [5.221, 8.049, 24.521], [5.218, 10.489, 24.575], [2.02, 2.944, 16.618], [3.466, 2.842, 22.568], [1.777, 5.672, 19.122], [3.468, 9.343, 24.151], [8.728, 9.441, 20.807], [6.966, 4.093, 24.153], [10.495, 3.101, 20.436], [10.428, 6.876, 18.908], [8.706, 4.222, 20.473], [3.468, 0.315, 22.761], [3.179, 4.9, 14.761], [8.716, 6.679, 23.051], [10.472, 8.094, 22.564], [1.846, 6.069, 17.04], [10.384, 9.651, 18.901], [10.469, 9.341, 24.152], [8.746, 1.689, 20.943], [3.47, 5.566, 22.764], [4.905, 0.902, 13.066], [5.22, 1.692, 20.866], [1.718, 6.679, 23.049], [1.673, 1.696, 20.921], [7.061, 1.734, 19.002], [8.742, 5.262, 14.254], [8.719, 8.048, 24.522], [8.718, 10.49, 24.58], [6.934, 3.142, 20.45], [7.281, 6.879, 15.596], [4.822, 7.29, 14.559], [10.469, 2.841, 22.571], [8.724, 0.353, 19.389], [10.438, 8.227, 20.445], [3.472, 3.143, 20.414], [5.804, 4.913, 14.619], [5.22, 1.43, 23.05], [3.47, 8.092, 22.566], [1.718, 5.239, 24.576], [5.218, 5.239, 24.578], [5.176, 5.722, 19.02], [1.718, 1.429, 23.053], [8.72, 2.798, 24.526], [7.037, 9.729, 18.946], [3.452, 7.009, 18.957], [8.715, 5.239, 24.579], [6.967, 5.565, 22.763], [1.692, 6.894, 20.865], [6.972, 8.094, 22.565], [1.718, 8.047, 24.52], [6.971, 0.317, 22.763], [1.719, 10.488, 24.578], [3.491, 8.322, 20.448], [10.467, 4.093, 24.155], [1.693, 9.393, 20.709], [5.238, 6.916, 20.841], [6.806, 4.282, 18.646], [8.72, 1.43, 23.054], [10.466, 5.565, 22.765], [3.148, 6.704, 12.996], [10.428, 1.699, 18.956], [3.365, 1.732, 18.942], [4.782, 2.816, 15.597], [8.488, 9.105, 14.923], [9.732, 7.423, 15.743], [5.248, 9.405, 20.707], [3.484, 4.482, 18.849], [10.495, 2.865, 16.74], [3.368, 1.272, 16.594], [3.477, 9.765, 18.91], [0.093, 4.319, 18.717], [1.511, 8.682, 16.4], [5.342, 9.606, 14.204], [5.332, 0.958, 17.289], [5.23, 4.242, 20.626], [3.179, 9.605, 15.643], [1.545, 0.32, 17.263], [8.74, 6.905, 20.882], [1.72, 4.219, 20.654], [9.983, 4.183, 13.057], [8.79, 5.126, 16.934], [6.671, 2.755, 17.007]]}, "structure_after_r2SCAN": {"cell_angstrom": [10.5, 10.5, 30.0], "elements": "O O O O O O Si O O O O O Si Si O O Si O O Si O O Si Si O O O Si O Si Si O O O O O Si O O O Si O O Si Si Si O Si Si Si Si Si O O Si Si O O O O O Si O O Si O O O O O O O Hf O Hf Hf O Hf Hf Hf O Hf O O O O O O O Hf Hf O Hf Hf O O O O Hf O O O Hf O O O O Hf O O O O O Hf O O O Hf Hf Hf O Hf O O O Hf Hf O O O O O O O O O O Hf Hf O O O Hf O Ce O O O Gd O O O Ce Ce O O Ce Ce O O O O O O Ce O Gd", "tags": "11011101000011110100001111110101011001101010001011111001111110011000000121112121222212212121211121221121211211122111211112222122112212222121112211111111111111111111111", "positions_angstrom": [[8.731, 4.287, 11.291], [0.62, 5.903, 12.084], [5.738, 10.232, 6.532], [1.929, 6.874, 14.767], [0.652, 4.508, 14.973], [4.501, 1.752, 10.65], [6.43, 6.566, 7.761], [9.158, 7.678, 11.262], [1.25, 0.537, 7.646], [0.655, 1.933, 5.525], [3.642, 8.702, 6.971], [6.142, 5.999, 9.282], [4.545, 3.807, 14.484], [5.229, 6.919, 10.252], [10.06, 1.321, 9.324], [7.567, 0.364, 13.86], [0.728, 7.141, 8.162], [2.21, 1.929, 9.683], [9.621, 7.134, 5.615], [8.644, 1.46, 8.5], [10.139, 5.967, 7.919], [3.02, 0.403, 5.853], [1.878, 5.38, 15.534], [0.462, 0.405, 13.854], [8.785, 1.904, 11.93], [0.184, 1.948, 14.197], [7.82, 10.004, 11.292], [8.806, 5.94, 15.687], [0.461, 9.756, 5.42], [5.803, 6.162, 15.535], [0.999, 1.764, 8.682], [4.537, 6.145, 11.484], [2.16, 6.698, 7.509], [0.838, 7.27, 9.76], [6.458, 2.898, 11.757], [4.944, 6.432, 7.046], [1.363, 0.512, 6.029], [7.778, 2.459, 9.466], [9.836, 10.232, 12.867], [7.773, 0.113, 8.274], [3.455, 0.88, 9.825], [8.379, 9.39, 6.103], [7.409, 8.234, 13.19], [7.14, 9.61, 7.16], [4.124, 10.233, 6.91], [3.674, 7.267, 7.682], [4.238, 3.309, 12.96], [10.28, 2.947, 6.51], [0.251, 7.271, 11.271], [8.402, 0.428, 12.502], [2.408, 9.544, 12.063], [7.885, 2.946, 11.012], [0.31, 9.852, 15.101], [0.056, 8.493, 7.566], [9.87, 8.713, 6.114], [5.064, 2.158, 12.113], [1.877, 0.217, 13.046], [1.286, 8.354, 11.994], [5.263, 5.691, 16.961], [3.688, 8.767, 12.701], [8.69, 1.778, 16.602], [9.252, 5.818, 6.563], [8.962, 2.128, 7.048], [6.33, 7.984, 10.804], [7.696, 8.393, 11.611], [9.746, 4.379, 5.919], [3.961, 7.389, 9.277], [6.796, 8.162, 7.824], [7.65, 5.815, 6.968], [4.055, 0.388, 8.404], [0.745, 3.134, 7.826], [2.848, 10.106, 10.62], [5.239, 6.334, 23.012], [7.082, 6.56, 18.94], [5.303, 0.046, 19.24], [8.759, 5.356, 19.056], [5.238, 2.45, 24.485], [7.013, 7.942, 20.416], [3.488, 3.746, 24.115], [1.689, 0.067, 19.344], [1.739, 2.451, 24.488], [6.99, 8.997, 24.113], [10.489, -0.033, 22.727], [6.988, 2.496, 22.531], [6.63, 9.294, 15.779], [5.241, 7.702, 24.483], [5.238, 10.142, 24.537], [2.004, 2.788, 16.567], [3.487, 2.495, 22.53], [1.808, 5.37, 19.133], [3.489, 8.996, 24.113], [8.756, 9.111, 20.76], [6.986, 3.746, 24.115], [10.511, 2.776, 20.428], [10.46, 6.564, 18.928], [8.731, 3.891, 20.479], [3.489, -0.032, 22.724], [3.23, 4.767, 14.775], [8.737, 6.332, 23.013], [10.492, 7.747, 22.527], [1.845, 5.773, 17.06], [10.432, 9.356, 18.889], [10.489, 8.994, 24.114], [8.773, 1.356, 20.914], [3.49, 5.219, 22.726], [5.016, 0.845, 13.023], [5.239, 1.365, 20.816], [1.738, 6.332, 23.011], [1.686, 1.38, 20.898], [7.098, 1.432, 18.977], [8.785, 5.088, 14.271], [8.739, 7.701, 24.484], [8.738, 10.143, 24.542], [6.96, 2.818, 20.445], [7.342, 6.707, 15.62], [4.883, 7.198, 14.636], [10.49, 2.494, 22.533], [8.754, 0.045, 19.372], [10.47, 7.918, 20.432], [3.502, 2.838, 20.408], [5.81, 4.823, 14.538], [5.24, 1.083, 23.013], [3.49, 7.746, 22.528], [1.738, 4.892, 24.538], [5.238, 4.892, 24.54], [5.205, 5.424, 19.037], [1.739, 1.082, 23.015], [8.74, 2.452, 24.488], [7.059, 9.438, 18.936], [3.477, 6.702, 18.946], [8.735, 4.892, 24.541], [6.987, 5.218, 22.726], [1.729, 6.579, 20.844], [6.992, 7.747, 22.528], [1.738, 7.701, 24.482], [6.991, -0.03, 22.725], [1.74, 10.142, 24.541], [3.51, 8.011, 20.435], [10.488, 3.746, 24.117], [1.715, 9.082, 20.691], [5.259, 6.597, 20.814], [6.869, 4.012, 18.666], [8.741, 1.084, 23.016], [10.486, 5.219, 22.727], [3.316, 6.655, 13.103], [10.44, 1.413, 18.918], [3.353, 1.448, 18.924], [4.847, 2.64, 15.527], [8.594, 8.939, 14.934], [9.815, 7.214, 15.748], [5.269, 9.085, 20.658], [3.524, 4.185, 18.846], [10.446, 2.795, 16.755], [3.371, 1.192, 16.613], [3.484, 9.469, 18.904], [0.088, 4.032, 18.724], [1.631, 8.58, 16.4], [5.455, 9.596, 14.258], [5.324, 0.724, 17.261], [5.262, 3.918, 20.602], [3.281, 9.54, 15.577], [1.593, 0.045, 17.27], [8.761, 6.577, 20.854], [1.739, 3.893, 20.61], [10.062, 4.094, 13.016], [8.857, 4.903, 16.93], [6.714, 2.514, 17.005]]}, "run_times": ["melt and quench of 2 cells with the learned potential PET-MAD, 64 runs (167 atoms): 2,707 to 6,148 s each on 4 vCPUs (AMD EPYC, Intel Xeon).", "r²SCAN relaxation in VASP, 127 runs (167 atoms): 1,610 to 22,745 s each on 16 vCPUs (AMD EPYC, Intel Xeon).", "HSE06 single point in VASP, 4 runs (167 atoms): 1,684 to 2,945 s each on 16 vCPUs (AMD EPYC, Intel Xeon).", "r²SCAN relaxation in VASP, with no result as it passed its time limit: 24,004 s on 16 vCPUs (Intel Xeon)."]}